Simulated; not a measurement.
{"series": "β-Hydride elimination from OEt in M(NMe2)3(OEt), in the gas", "what_changes": "the central atom, M", "about": "These values are gathered from the members' own records, and the series may have further members that aren't given here. A pair of members is compared in the methods that have both. The methods disagree on it if two put it in opposite orders, each by more than any stated margin, and it's otherwise too close to tell if one is within that margin. Signs are counted likewise. A percentage is null where the mean size is within the margin. Agreement between methods doesn't show that they're right.", "quantities": [{"quantity": "the reaction's enthalpy at 298 K, in kJ/mol", "methods_and_checks": ["Single points, in Gaussian bases, on PBE0-D3(BJ) structures, with shared vibrational and spin–orbit terms. CCSD(T) is in a triple-zeta basis, with MP2's correction to quadruple zeta. A member may never have been made. The check that follows covers only the members that are marked as within it. On 16 measured enthalpies of reductive elimination (of H2, CH4, SiH4 or a halogen, mostly from groups 13 and 14), ωB97M-V is off by a mean of 11 kJ/mol (3.7%), and passes the marks that were set beforehand."], "members": [{"member": "Ti(NMe2)3(OEt)", "ωB97M-V": 217.8, "PBE0-D3(BJ)": 229.6, "r²SCAN-D4": 230.7, "ωB97M(2)": 224.0, "CCSD(T)": 227.3}, {"member": "Zr(NMe2)3(OEt)", "ωB97M-V": 227.0, "PBE0-D3(BJ)": 233.8, "r²SCAN-D4": 230.8, "ωB97M(2)": 229.3, "CCSD(T)": 230.1}, {"member": "Hf(NMe2)3(OEt)", "ωB97M-V": 225.8, "PBE0-D3(BJ)": 232.0, "r²SCAN-D4": 231.1, "ωB97M(2)": 228.2, "CCSD(T)": 236.2}, {"member": "Si(NMe2)3(OEt)", "ωB97M-V": 184.8, "PBE0-D3(BJ)": 183.5, "r²SCAN-D4": 183.3, "ωB97M(2)": 180.7, "CCSD(T)": 184.7}], "agreement": {"margin": 4.0, "all methods": {"on_each_member's_sign": {"agree": 4, "disagree": 0}, "on_each_pair's_order": {"agree": 3, "disagree": 0, "too_close_to_tell": 3}}, "PBE0-D3(BJ) against ωB97M-V": {"on_each_member's_sign": {"agree": 4, "disagree": 0}, "on_each_pair's_order": {"agree": 4, "disagree": 0, "too_close_to_tell": 2}, "mean_difference": 5.87, "mean_absolute_difference_as_percent_of_the_mean_size": 3.1, "mean_absolute_difference_in_changes_between_members_as_percent_of_their_mean_size": 29.6}, "r²SCAN-D4 against ωB97M-V": {"on_each_member's_sign": {"agree": 4, "disagree": 0}, "on_each_pair's_order": {"agree": 3, "disagree": 0, "too_close_to_tell": 3}, "mean_difference": 5.12, "mean_absolute_difference_as_percent_of_the_mean_size": 2.7, "mean_absolute_difference_in_changes_between_members_as_percent_of_their_mean_size": 33.2}, "ωB97M(2) against ωB97M-V": {"on_each_member's_sign": {"agree": 4, "disagree": 0}, "on_each_pair's_order": {"agree": 5, "disagree": 0, "too_close_to_tell": 1}, "mean_difference": 1.7, "mean_absolute_difference_as_percent_of_the_mean_size": 1.8, "mean_absolute_difference_in_changes_between_members_as_percent_of_their_mean_size": 23.0}, "CCSD(T) against ωB97M-V": {"on_each_member's_sign": {"agree": 4, "disagree": 0}, "on_each_pair's_order": {"agree": 4, "disagree": 0, "too_close_to_tell": 2}, "mean_difference": 5.72, "mean_absolute_difference_as_percent_of_the_mean_size": 2.7, "mean_absolute_difference_in_changes_between_members_as_percent_of_their_mean_size": 28.2}}}, {"quantity": "the saddle point's enthalpy over the separate reactants at 298 K, in kJ/mol", "methods_and_checks": ["Single points, in Gaussian bases, on PBE0-D3(BJ) structures, with shared vibrational and spin–orbit terms. CCSD(T) is in a triple-zeta basis, with MP2's correction to quadruple zeta. A member may never have been made. The check that follows covers only the members that are marked as within it. A check on 9 measured activation energies (of β-hydride elimination from alkyls of B, Al and Ga, and of the decay of SiH4, Si2H6 and GeH4) missed its marks, as only 5 gave a saddle in PBE0. With ωB97M-V added for such saddles, 9 of the same cases give one, and ωB97M-V is off by a mean of 10 kJ/mol (6.3%), and most on Si2H6, whose saddle lies under its products. Its changes between like molecules are 83% off, and too few are clear for a verdict."], "members": [{"member": "Ti(NMe2)3(OEt)", "ωB97M-V": 219.1, "PBE0-D3(BJ)": 224.7, "r²SCAN-D4": 221.2, "ωB97M(2)": 221.4, "CCSD(T)": 223.4}, {"member": "Zr(NMe2)3(OEt)", "note": "In enthalpy the saddle lies below the separate products, so parting those takes more than this barrier.", "ωB97M-V": 202.7, "PBE0-D3(BJ)": 212.3, "r²SCAN-D4": 207.2, "ωB97M(2)": 207.4, "CCSD(T)": 208.0}, {"member": "Hf(NMe2)3(OEt)", "note": "In enthalpy the saddle lies below the separate products, so parting those takes more than this barrier. ", "ωB97M-V": 202.2, "PBE0-D3(BJ)": 212.2, "r²SCAN-D4": 207.8, "ωB97M(2)": 205.1, "CCSD(T)": 213.5}, {"member": "Si(NMe2)3(OEt)", "ωB97M-V": 298.4, "PBE0-D3(BJ)": 285.7, "r²SCAN-D4": 278.7, "ωB97M(2)": 298.1, "CCSD(T)": 302.5}], "agreement": {"margin": 4.0, "all methods": {"on_each_member's_sign": {"agree": 4, "disagree": 0}, "on_each_pair's_order": {"agree": 5, "disagree": 0, "too_close_to_tell": 1}}, "PBE0-D3(BJ) against ωB97M-V": {"on_each_member's_sign": {"agree": 4, "disagree": 0}, "on_each_pair's_order": {"agree": 5, "disagree": 0, "too_close_to_tell": 1}, "mean_difference": 3.13, "mean_absolute_difference_as_percent_of_the_mean_size": 4.1, "mean_absolute_difference_in_changes_between_members_as_percent_of_their_mean_size": 23.6}, "r²SCAN-D4 against ωB97M-V": {"on_each_member's_sign": {"agree": 4, "disagree": 0}, "on_each_pair's_order": {"agree": 5, "disagree": 0, "too_close_to_tell": 1}, "mean_difference": -1.87, "mean_absolute_difference_as_percent_of_the_mean_size": 3.5, "mean_absolute_difference_in_changes_between_members_as_percent_of_their_mean_size": 25.7}, "ωB97M(2) against ωB97M-V": {"on_each_member's_sign": {"agree": 4, "disagree": 0}, "on_each_pair's_order": {"agree": 5, "disagree": 0, "too_close_to_tell": 1}, "mean_difference": 2.4, "mean_absolute_difference_as_percent_of_the_mean_size": 1.1, "mean_absolute_difference_in_changes_between_members_as_percent_of_their_mean_size": 5.1}, "CCSD(T) against ωB97M-V": {"on_each_member's_sign": {"agree": 4, "disagree": 0}, "on_each_pair's_order": {"agree": 5, "disagree": 0, "too_close_to_tell": 1}, "mean_difference": 6.25, "mean_absolute_difference_as_percent_of_the_mean_size": 2.7, "mean_absolute_difference_in_changes_between_members_as_percent_of_their_mean_size": 7.4}}}]}